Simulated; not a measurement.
{"formula": "Tl6SeI4", "space_group": "P4/mnc", "property": "the gap in a hybrid whose share of exact exchange follows the crystal's screening", "method": {"name": "a dielectric-dependent hybrid, starting from the crystal as relaxed in r²SCAN+rVV10", "program": "dft", "run_in": "DD-r²SCANH with spin–orbit coupling", "in_general": "DD-r²SCANH is r²SCAN with a share 1/ε∞ of exact exchange at every range. Elements beyond Ni bring spin–orbit coupling, except beside some lanthanides. Zero-point motion, narrowing wide gaps by up to 1 eV, is omitted. Allowing for both, over 39 solids (Riemelmoser et al., 2026, Nat. Commun. 17, 8323) its mean error was 0.1 eV for gaps under 4.5 eV and 0.4 above. HSE06 rivals it only below 2 eV. The DFT code gives the permittivity and the levels, and our own scripts find the band edges among them.", "caveats": ["This hybrid has no fitted number, but its authors chose r²SCAN as its base by agreement with measured band gaps, and this crystal may have been among those compared."]}, "structure": {"cell": {"a": 9.126, "c": 9.696}, "sites": [["Tl", "4e", 0, 0, 0.3064], ["Tl", "8h", 0.1106, 0.3181, 0], ["Se", "2a", 0, 0, 0], ["I", "8g", 0.1632, 0.6632, 0.25]], "relaxed_in": "r²SCAN+rVV10", "starting_structure": "a measured one from the Crystallography Open Database"}, "values": {"band_gap_by_DD-r²SCANH_in_eV": 2.05, "excess_of_the_least_direct_gap_over_the_band_gap_by_DD-r²SCANH_in_eV": 0, "electronic_permittivity_by_r²SCAN": 7.04}, "notes_on_the_results": {"notes": ["The DFT code calculated the crystal as relaxed in r²SCAN+rVV10, with no atom moved, in the dielectric-dependent hybrid DD-r²SCANH, which here is r²SCAN with 14.2% exact exchange at every range.", "That share is the inverse of the electronic permittivity, which by perturbation theory in r²SCAN is 7.04, the mean of the principal values 6.83, 6.83 and 7.46.", "Band gap in DD-r²SCANH, with spin–orbit coupling: 2.05 eV, direct, at Γ. Without the coupling the band gap is 2.30 eV. The change that the coupling makes was found on a coarser k-mesh."]}, "run_times": {"this_calculation": ["r²SCAN DFPT permittivity and Born charges with their ground state (22 atoms, 3×3×3 k-mesh, 5×5×5 k-mesh for the density and further k-points of its own for the field's response): 4.3 min on 16 vCPUs (AMD EPYC).", "r²SCAN-based global hybrid single point with band energies (22 atoms, 3×3×3 k-mesh, bands at 2 k-points): 1.9 min on 32 vCPUs (AMD EPYC).", "r²SCAN-based global hybrid single point with band energies (22 atoms, 4 k-points, bands at 1 k-point): 83 s on 16 vCPUs (AMD EPYC).", "r²SCAN+SOC single point with band energies (22 atoms, 8 k-points, with a search for the band edges over many further k-points): 53 s on 16 vCPUs (Intel Xeon).", "r²SCAN-based global hybrid+SOC single point (22 atoms, 4 k-points): 8.7 min on 32 vCPUs (AMD EPYC).", "Together these used 7.4 vCPU-hours."]}}